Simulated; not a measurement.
{"formula": "MoO3", "space_group": "P2_1/m", "property": "point defect", "of": {"defect": "C on O's site", "site": ["O", "2e", 0.2275, 0.25, 0.4517]}, "method": {"name": "HSE06 supercell at one k-point, with the atoms relaxed from where r²SCAN+rVV10 left them after a search in PBEsol, and corrected for its size, with r²SCAN+rVV10's changes of energy in a larger supercell of 144 atoms", "program": "VASP 6.6.1, with our DFT code for the band gap and the permittivities, and pydefect 0.10.1 for the correction", "known_error": "Only two deep acceptors' levels were checked, which were 0.06 and 0.13 eV deeper than measured; those tests had no larger supercell and no relaxation in the hybrid."}, "notes": ["In such a compound of Mo, HSE06's gap may be too wide as well as too narrow, and the levels' depths err with it.", "The remaining notes are on the crystal's structure and ground state.", "The gap in r²SCAN+rVV10 is typically 20 to 30% too narrow, by our tests."], "caution": "Some of these results are doubtful; see the notes after them.", "structure": {"cell": {"a": 3.906, "b": 3.677, "c": 7.076, "beta": 103.56}, "sites": [["Mo", "2e", 0.1672, 0.25, 0.2102], ["O", "2e", 0.2275, 0.25, 0.4517], ["O", "2e", 0.5961, 0.25, 0.1778], ["O", "2e", 0.9438, 0.25, 0.8674]], "relaxed_in": "r²SCAN+rVV10", "starting_structure": "a calculated one from the Materials Project"}, "values": {"host_band_gap_eV": 3.54, "stable_charges": null, "transition_levels": [{"charges": "+4/+3", "above_valence_band_eV": 1.41, "below_conduction_band_eV": 2.13}, {"charges": "+3/+1", "above_valence_band_eV": null, "below_conduction_band_eV": null}, {"charges": "+1/0", "above_valence_band_eV": null, "below_conduction_band_eV": null}], "capture_of_a_carrier": {"charge_before": 4, "captures": "electron", "zero_phonon_line_eV": 2.13, "relaxation_energy_eV": 0.78, "mean_phonon_energy_meV": null, "huang_rhys_factor": null, "classical_barrier_to_nonradiative_capture_eV": null, "emission_peak_if_radiative_eV": 1.35, "emission_width_at_300_K_eV": 0.55}}, "ground_state": {"method": "r²SCAN+rVV10", "program": "our DFT code", "energy_above_hull_meV_per_atom": 24, "magnetic_order": "none"}, "notes_on_the_results": {"notes": ["Charges from +4 to −2 were calculated, in a supercell of 72 atoms whose images lie 9.6 Å apart. There, at one mean-value k-point, away from Γ, VASP relaxed 134 defect structures with PBEsol, and then, with r²SCAN+rVV10, the best at each charge that the defect held. A relaxation stops, often at its first step in the second functional, once it is predicted to gain under 4 meV more in the first or 8 meV in the second, and that gain is counted. One that runs out of steps may have up to 50 meV left. The size correction (after Kumagai and Oba) uses a static permittivity of 6 to 29 by axis. Each of three sites of O had its own search through the charges. The numbers here are for the site O1, on which the defect costs least in r²SCAN+rVV10, to within 0.05 eV, at a charge of +1.", "VASP then relaxed the perfect cell and seven of the defect's structures in HSE06, on the same lattice but without dispersion forces. The perfect cell's atoms moved by up to 0.05 Å, which gained 0.55 eV, and the defect's structures were given the same moves beforehand. The valence-band top is the perfect cell's highest level, moved by r²SCAN's step from its k-point to the true top. The gap of 3.54 eV is HSE06's by our DFT code on r²SCAN's structure, plus the 0.26 eV by which relaxing widened it at the cell's k-point.", "The study in r²SCAN has these doubts. The closed shell at a charge of +2 came out unstable beside a stable open one, from whose structure it wasn't started. So a lower form or spin of it may have been missed, and its energy and levels aren't settled. That charge may be the lowest in mid-gap, so the energy there isn't settled. The hybrid started only from its structures, so a level beside a charge of +2 isn't settled here either.", "With r²SCAN+rVV10, VASP also relaxed the states that are stable or nearly so in a larger supercell, of 144 atoms whose images lie 12.2 Å apart, and corrected them likewise. That changed their energies by −0.19 eV at +4, −0.19 eV at +3, −0.17 eV at +2 and −0.22 eV at +1. HSE06 wasn't run in that cell, and its energies at those charges are given the same changes.", "As the Fermi level rises through the gap, the defect's charge seems to go from +4 to +3, then +1, then 0. (+4/+3) lies 1.41 eV above the valence-band top and 2.13 eV below the conduction-band bottom. (+3/+1) isn't settled, and came out 1.87 eV above the valence-band top and 1.67 eV below the conduction-band bottom. It takes more than one electron at once (negative U), and there the charge +2 lies 0.58 eV higher. (+1/0) isn't settled: at a charge of 0, a further electron may well be held like the one before it, but this method can't show by how much. It isn't known whether the defect can turn negative.", "Counting from the valence-band top, the study from r²SCAN+rVV10's energies, in HSE06's gap of 3.28 eV on r²SCAN's structure, has (+4/+3) at 1.46 eV; (+3/+1) at 1.93 eV; (+1/0) not settled. Not all of that study's levels are settled.", "At a charge of +1, with one unpaired electron and 75% of the atoms' spin on three Mo, it has 2 O at 1.24 to 1.29 Å, where O had 1 Mo at 1.65 Å (of which 1 Mo is now 2.10 Å away), and lies 1.4 Å off the site, and one O atom has moved 0.8 Å towards the defect's site. At a charge of +3, with one unpaired electron and 79% of the atoms' spin on one Mo, it has 2 O at 1.27 Å, where O had 1 Mo at 1.65 Å (of which 1 Mo is now 2.11 Å away), and lies 1.4 Å off the site, and one O atom has moved 0.7 Å towards the defect's site. At a charge of +4, it has 2 O at 1.26 Å, where O had 1 Mo at 1.65 Å (of which 1 Mo is now 2.16 Å away), and lies 1.4 Å off the site, and one O atom has moved 0.7 Å towards the defect's site.", "The defect's own relaxation in HSE06 gained 0.24 eV at +4, 0.23 eV at +3, 0.16 eV at +2, 0.30 eV at +1, 0.27 eV at 0, 0.36 eV at −1 and 0.32 eV at −2.", "At a charge of +4 the defect can capture an electron from the conduction-band bottom, which frees 2.13 eV. The atoms then rearrange, by 12.0 amu^½ Å in mass-weighted distance, and give 0.78 eV to phonons, so the emission peaks at 1.35 eV. An atom moves by 1.5 Å or more, so that distance is too long if a like site lies nearer. By the forces that set off that motion, the phonons' mean energy is 57 meV, and so the Huang–Rhys factor is 14. That makes the band 0.50 eV wide at half its height in the cold, and 0.55 eV at 300 K. The two states' parabolas cross 0.58 eV up, which is the classical barrier to capture without light. Any error in HSE06's gap passes into these energies. One pair of parabolas doesn't describe so long a move, so the phonons' energy, the Huang–Rhys factor and the barrier can't be trusted. In our one test, HSE06 put the emission of C in GaN 0.6 eV too low.", "Not every starting structure settled in the search for a distortion that traps an electron at a charge of +2, so a lower state at a charge of +1 may have been missed.", "The levels on the other sites are only for information, and are from r²SCAN+rVV10's energies in the first supercell, counted from HSE06's valence-band top. On O2 it costs 0.39 eV more in mid-gap, and has (+4/+1) unsettled at 2.20 eV; (+1/−1) at 2.62 eV; (−1/−2) at 2.97 eV. On O3 it costs 0.15 eV more in mid-gap, and has (+4/+3) at 1.65 eV; (+3/+2) at 2.28 eV; (+2/+1) at 2.50 eV; (+1/0) not settled, though not all of that is settled. So a lower state on another site may have been missed.", "These further numbers aren't settled. By HSE06's own states, at +4, +3, +2, +1, 0, −1 and −2, (+1/0) lies 0.88 eV inside the conduction band.", "No charge more positive than +4 was calculated, though it may reach one, so a level may be missing. Only the nearest neighbours are listed, so longer bonds may be left out. An element's sites are numbered in the order in which the structure lists them.", "The remaining notes are on the crystal's structure and ground state.", "The crystal lies 24 meV per atom above another structure of this formula, in space group P2_1/c."]}, "run_times": {"this_property": ["Our DFT code, r²SCAN single point, 2 runs (8 atoms): 6 s (90 k-points) and 10 s (384 k-points) on 4 vCPUs (AMD EPYC).", "Our DFT code, r²SCAN single point with band energies, 4 runs (8 atoms): from 7 s (90 k-points, bands at 32 k-points) to 10 s (192 k-points, bands at 4 k-points) on 4 vCPUs (AMD EPYC), summing to 33 s.", "Our DFT code, HSE06 single point with band energies (8 atoms, 90 k-points, bands at 7 k-points): 35 s on 16 vCPUs (AMD EPYC).", "Our DFT code, r²SCAN DFPT Γ-point phonons, permittivity and Born charges with their ground state (8 atoms, 90 k-points, further k-points of its own for the field's response): 23 s on 4 vCPUs (Intel Xeon 6975P-C).", "pydefect, finite-size charge corrections, 139 runs: 1 to 7 s each on 4 vCPUs, summing to 5.7 min.", "Its runs, timed or not, include those on the perfect crystal, and the semilocal search for the defect's structures."]}}